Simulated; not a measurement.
{"formula": "BaSr3Ir", "space_group": "Cmcm", "property": "electric field gradients and quadrupole couplings", "method": {"name": "r²SCAN+rVV10", "program": "dft", "known_error": "These runs use's own PAW data, which differ from the ground state's."}, "notes": ["The gradients are for atoms at rest. Vzz is the tensor's principal value of largest size. A coupling is the size of eQVzz/h, for the isotope's tabulated quadrupole moment Q (Stone, IAEA, INDC(NDS)-0833, 2021). A site's number counts its element's sites in the structure's order.", "Spin–orbit coupling is left out, which can move the gradients at and beside Ir. In our tests it moved some heavy elements' by next to nothing, and Bi's in Bi₂Se₃ by over half."], "caution": "Some of these results are doubtful; see the notes after them.", "values": {"sites": {"Ba": {"Vzz_1e21_V_per_m2": 2.32, "asymmetry": 0.25, "isotope": "137Ba", "quadrupole_coupling_size_MHz": 13.2, "highest_NQR_line_MHz": 6.68}, "Sr1": {"Vzz_1e21_V_per_m2": -3.38, "asymmetry": 0.03, "isotope": "87Sr", "quadrupole_coupling_size_MHz": 24.9, "highest_NQR_line_MHz": 4.15}, "Sr2": {"Vzz_1e21_V_per_m2": -3.94, "asymmetry": 0.99, "isotope": "87Sr", "quadrupole_coupling_size_MHz": 29.1, "highest_NQR_line_MHz": 4.43}, "Ir": {"Vzz_1e21_V_per_m2": 10.4, "asymmetry": 0.95, "Vzz_axis": "along b (along its bonds to Ba and Sr)", "isotope": "191Ir", "quadrupole_coupling_size_MHz": 205, "highest_NQR_line_MHz": 117}}}, "structure": {"cell": {"a": 9.403, "b": 10.605, "c": 9.147}, "sites": [["Ba", "4c", 0, 0.2277, 0.25], ["Sr", "4c", 0, 0.7693, 0.25], ["Sr", "8e", 0.297, 0, 0], ["Ir", "4c", 0, 0.495, 0.25]], "relaxed_in": "r²SCAN+rVV10", "starting_structure": "a calculated one from the Alexandria database"}, "ground_state": {"method": "r²SCAN+rVV10", "program": "dft", "energy_above_hull_meV_per_atom": 26, "magnetic_order": null}, "notes_on_the_results": {"notes": ["By Löwdin's projections in the DFT code, Ir's d orbitals hold 8.36 electrons, and dxy + dx²−y² − (dxz + dyz)/2 − dz² is +0.06, with z along the axis of Vzz. These counts move charge from anions to cations, so they compare only between sites with like neighbours, and to about 0.03 electron. A positive imbalance makes Vzz more positive, but uneven p orbitals, which aren't counted, often outweigh it.", "The gradient at Ir is less sure than the known error says.", "At Ba, Sr1 and Sr2, a coarser mesh of k-points may change the gradient by up to a quarter, or by 0.04 × 10²¹ V/m² where it is small.", "Where the asymmetry is near 1, Vzz's sign and axis say little.", "The remaining notes are on the crystal's structure and ground state.", "Another structure of this formula, one from OQMD in space group P2_1, lies 10 meV per atom below the crystal."]}, "run_times": {"this_property": ["r²SCAN+rVV10 single point with electric field gradients (10 atoms, 980 k-points): 3.7 min on 4 vCPUs (Intel Xeon).", "r²SCAN+rVV10 single point with electric field gradients on a coarser k-mesh as a check (10 atoms, 432 k-points): 39 s on 4 vCPUs (Intel Xeon).", "r²SCAN+rVV10 single point (10 atoms, 192 k-points): 21 s on 16 vCPUs (Intel Xeon).", "Together these used 23 vCPU-minutes."]}}